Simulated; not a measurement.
{"film": "amorphous HfSiO₄", "guest": "Ti", "charge": "+3", "method": "Plane-wave PAW DFT in our DFT code, at Γ, in fixed periodic cells with one added atom of the guest. Many starts were proposed by a learned potential, and r²SCAN found every structure here, with a cutoff of 330 eV, coarse grids and a held total spin. Energies are single points at those structures, with a free spin and the program's search for lower electronic states, in r²SCAN, r²SCAN+rVV10 and PBEsol at 570 eV, and in HSE06 and DD-PBE0 at 510 eV. (The cutoffs are smooth, and the program's warnings quote their upper ends, 10% higher.) Another method may prefer another site, spin or path than r²SCAN's. DD-PBE0 is PBE0 with 1/ε∞ of exact exchange, here 0.33. A full shell with a wide gap was tested for a magnetic state only in r²SCAN. There is no spin–orbit coupling, and no thermal or zero-point term. A cell's highest filled and lowest empty Kohn–Sham levels are given where they lie at the guest, shifted for its images, which can put them outside the gap.", "cells": "The film is modelled by 6 periodic cells, with no surface, which were chosen from 8 for a low energy, a wide gap and few dangling bonds. First the learned potential PET-MAD-S 1.6 quenched them from the melt at a median rate of about 70 K/ps, with springs to keep hot anions from pairing. r²SCAN, in an earlier build of our DFT code, then aged each by keeping whichever of over 100 local disturbances lowered it, and r²SCAN+rVV10 relaxed it to zero stress. This record uses 3 of them.", "check_against_measurements": "This film and charge haven't been checked. In the method's main check, which it missed, singly charged ions' barriers in SiO₂ and As₂Se₃ were about a quarter too low. Six looser comparisons were from 56% too low to 31% too high, and four disputed or doubtful measurements were missed by factors of 2 to 9.", "known_errors": "Cells' barriers scatter by a median 21% of their mean. A missed chain leaves a barrier too high, and a missed site too low. Searched twice as hard from another seed, 11 barriers under 2.8 eV moved by a mean of 7% (37% at worst). Higher ones are usually too high: 11 moved by a mean of 12% (39% at worst), mostly downwards. The RPA, at r²SCAN's structures, differed from 113 full shells' barriers by a mean of 4%, and VASP's r²SCAN from 14 barriers by 1%. In cells four times as large, 9 barriers at charge +1 moved by a mean of 1.4%, and 3 other saddles weren't found again. Real films have rarer and deeper traps, and other defects, than a few small cells do.", "film_alone": {"atoms_in_a_cell": {"Hf": 18, "O": 72, "Si": 18}, "density_g_per_cm3": 5.52, "r²SCAN_permittivity_at_Γ_as_a_median_of_three_cells": {"static": 8.7, "optical": 3.03}, "gap_at_Γ_eV": {"r²SCAN": 4.81, "r²SCAN+rVV10": 4.77, "PBEsol": 4.25, "HSE06": 5.96, "DD-PBE0": 7.52}}, "definitions": "A cell's barrier is the highest top on the lowest chain of hops found that takes the guest from its lowest site to a site at least 10 Å away, and counts from the lowest site. The search, in r²SCAN, pulled the guest from the low sites in many directions, ran elastic bands between some of them, converged the saddles that mattered, and relaxed to both sides of each. The other methods were run only at the first site and r²SCAN's one or two highest tops, so they can miss their own highest. It's that atom's own barrier, with no field and no other defect. The charge is the whole cell's, and the barrier has no correction for its images. The film's strain energy is that of its atoms as they stand, with the guest taken away, over the untouched film. Its lasting change compares the last site with the first, each emptied and relaxed. Two of the film's atoms count as bonded up to 0.33 Å over their covalent radii's sum, unless both are Si, Ge, B or P and they share two or more N, O or C neighbours. A bond is listed as broken or made only if their distance also changes by over 0.5 Å, and a metal's contacts with metals, Si or Ge aren't listed.", "this_charge's_mean_energy_over_the_stablest_at_mid-gap_eV": {"r²SCAN": 0.0, "HSE06": 0.0}, "mean_barrier_eV": {"r²SCAN": 2.36, "r²SCAN+rVV10": 2.38, "PBEsol": 2.35, "HSE06": 2.44, "DD-PBE0": 2.54}, "methods_spread_percent_of_r²SCAN's": 8, "methods_agree_on_the_cells'_order": true, "rates": {"about": "log₁₀ of the rate a second of such a move, from each method's mean barrier, with an assumed prefactor of 10¹³ a second, no field, and the film and the charge unchanged. An error of 0.2 eV is 1.5 powers of ten at 400 °C.", "100 °C": {"r²SCAN": -18.9, "r²SCAN+rVV10": -19.1, "PBEsol": -18.7, "HSE06": -20.0, "DD-PBE0": -21.3, "r²SCAN's_slowest_and_fastest_cells": [-22.8, -13.1]}, "400 °C": {"r²SCAN": -4.7, "r²SCAN+rVV10": -4.8, "PBEsol": -4.6, "HSE06": -5.3, "DD-PBE0": -6.0, "r²SCAN's_slowest_and_fastest_cells": [-6.8, -1.4]}}, "by_cell": {"cell 1": {"search": "9 paths that a learned potential proposed, 469 pulls (28 of them drawing together atoms of the film that had lost a bond) and 12 bands met 202 sites and 54 converged saddles, in 17,338 force calls, of which the last 4,118 gained little or nothing.", "barrier_eV": {"r²SCAN": 2.65, "r²SCAN+rVV10": 2.66, "PBEsol": 2.7, "HSE06": 2.79, "DD-PBE0": 2.87}, "r²SCAN": {"lowest_site": {"film's_bonds_changed": {"broken": {"Hf–O": 3, "Si–O": 1}, "made": {"Hf–O": 4, "Si–O": 1}}, "neighbours_Å": "O 1.88, O 1.96, O 1.98, O 2.02, O 2.32", "guest's_Bader_charge_e": 1.98, "cell's_moment_μB": 1.0, "guest's_Hirshfeld_moment_μB": 0.88, "highest_filled_level": {"over_the_film's_valence_edge_eV": 2.04, "share_on_the_guest": 0.8}, "lowest_empty_level": {"over_the_film's_valence_edge_eV": 3.31, "share_on_the_guest": 0.71}, "film's_strain_energy_eV": 5.82, "atoms_within_3.6_Å_of_the_guest_xyz": "O 0.77 1.66 -0.41; O 1.66 -0.87 0.56; O -1.35 -1.04 1.02; O 0.39 -0.44 -1.94; O 0.49 0.87 2.10; Si -1.37 -2.58 0.40; O 0.17 -2.96 0.11; Si 1.72 -2.48 0.14; Hf 1.53 1.14 -2.34; Hf 1.40 2.53 1.41; Hf -1.19 0.06 3.05; Hf 2.29 -0.50 2.55; O -2.24 -2.65 -0.96"}, "highest_top": {"distance_from_the_lowest_site_Å": 6.8, "film's_bonds_changed_since_then": {"broken": {"Hf–O": 4, "Si–O": 2}, "made": {"Hf–O": 2, "Si–O": 1}}, "neighbours_Å": "O 1.92, O 1.98, O 2.06, O 2.09, O 2.18, O 2.76", "guest's_Bader_charge_e": 1.99, "cell's_moment_μB": 1.0, "guest's_Hirshfeld_moment_μB": 0.9, "highest_filled_level": {"over_the_film's_valence_edge_eV": 0.6, "share_on_the_guest": 0.82}, "lowest_empty_level": {"over_the_film's_valence_edge_eV": 2.05, "share_on_the_guest": 0.8}, "film's_strain_energy_eV": 5.77, "atoms_within_3.6_Å_of_the_guest_xyz": "O -0.01 -1.74 0.82; O -0.93 1.73 -0.23; O 1.13 0.53 -1.63; O 2.01 -0.45 0.38; O -2.16 -0.35 -0.07; Si 1.57 -1.73 1.36; O -0.38 0.52 2.68; Si -2.47 1.23 0.10; Si 2.66 0.01 -1.09; Hf 0.33 2.48 -1.68; Hf -2.20 -2.12 1.09; O 1.47 2.99 -0.21; O 1.61 -1.22 2.87; O -1.02 1.34 -3.13; Si 1.08 0.25 3.39; O -2.73 1.68 1.61"}, "hops": [{"top_eV": 1.27, "neighbours_at_the_top_Å": "O 1.95, O 1.96, O 1.99, O 2.16, O 2.49", "next_site_eV": 0.34, "neighbours_there_Å": "O 1.94, O 1.97, O 2.06, O 2.19, O 2.36, O 2.75", "guest_moves_Å": 1.7, "film's_largest_move_Å": 1.3, "lesser_sites_passed": 3}, {"top_eV": 1.18, "neighbours_at_the_top_Å": "O 1.80, O 2.03, O 2.09, O 2.20, O 2.79", "next_site_eV": 0.38, "neighbours_there_Å": "O 1.87, O 2.05, O 2.06, O 2.18, O 2.33", "guest_moves_Å": 1.6, "film's_largest_move_Å": 0.9}, {"top_eV": 2.01, "neighbours_at_the_top_Å": "O 2.01, O 2.01, O 2.05, O 2.05, O 2.31, O 2.45", "next_site_eV": 1.37, "neighbours_there_Å": "O 1.92, O 1.97, O 2.08, O 2.08, O 2.25, O 2.57", "guest_moves_Å": 2.9, "film's_largest_move_Å": 0.8, "lesser_sites_passed": 2}, {"top_eV": 2.01, "top_is": "the highest point of a pull or a band, as no saddle converged", "neighbours_at_the_top_Å": "O 1.89, O 2.01, O 2.01, O 2.27, O 2.32, O 2.40", "next_site_eV": 1.24, "neighbours_there_Å": "O 1.97, O 2.00, O 2.01, O 2.10, O 2.30, O 2.34", "guest_moves_Å": 2.4, "film's_largest_move_Å": 1.1, "lesser_sites_passed": 5}, {"top_eV": 2.65, "neighbours_at_the_top_Å": "O 1.92, O 1.98, O 2.06, O 2.09, O 2.18, O 2.76", "next_site_eV": 1.29, "neighbours_there_Å": "O 2.02, O 2.04, O 2.10, O 2.27, O 2.29, O 2.32, O 2.37", "guest_moves_Å": 3.3, "film's_largest_move_Å": 1.2, "lesser_sites_passed": 2}, {"top_eV": 2.64, "neighbours_at_the_top_Å": "O 1.93, O 1.95, O 2.11, O 2.13, O 2.16, O 2.49, O 2.62", "next_site_eV": 2.24, "neighbours_there_Å": "O 1.91, O 1.98, O 2.04, O 2.10, O 2.13, O 2.16", "guest_moves_Å": 2.7, "film's_largest_move_Å": 0.7, "lesser_sites_passed": 2}], "film's_bonds_changed_at_the_end": {"broken": {"Hf–O": 5, "Si–O": 2}, "made": {"Hf–O": 2, "Si–O": 1}}, "lasting_change_in_the_film_eV": -0.81}}, "cell 2": {"search": "5 paths that a learned potential proposed, 273 pulls and 7 bands met 123 sites and 35 converged saddles, in 9,924 force calls, of which the last 3,876 gained little or nothing.", "barrier_eV": {"r²SCAN": 1.93, "r²SCAN+rVV10": 1.94, "PBEsol": 1.83, "HSE06": 1.9, "DD-PBE0": 1.94}, "r²SCAN": {"lowest_site": {"film's_bonds_changed": {"broken": {"Hf–O": 4}, "made": {"Hf–O": 3}}, "neighbours_Å": "O 1.88, O 2.06, O 2.23, O 2.25, O 2.28, O 2.62", "guest's_Bader_charge_e": 2.05, "cell's_moment_μB": 1.0, "guest's_Hirshfeld_moment_μB": 0.92, "highest_filled_level": {"over_the_film's_valence_edge_eV": 0.98, "share_on_the_guest": 0.82}, "lowest_empty_level": {"over_the_film's_valence_edge_eV": 2.07, "share_on_the_guest": 0.8}, "film's_strain_energy_eV": 5.37, "atoms_within_3.6_Å_of_the_guest_xyz": "O -1.32 -0.29 1.31; O -1.07 1.71 -0.39; O -0.97 -1.78 -0.92; O -0.09 0.35 -2.22; O 1.80 1.25 -0.62; O 1.74 -0.96 1.70; Si -1.31 1.49 -2.02; Hf -2.86 1.38 0.60; Si 1.25 -2.42 2.28; Hf -0.70 -1.75 -3.03"}, "highest_top": {"distance_from_the_lowest_site_Å": 9.3, "film's_bonds_changed_since_then": {"broken": {"Hf–O": 4}, "made": {"Hf–O": 3}}, "neighbours_Å": "O 1.80, O 2.01, O 2.08, O 2.17, O 2.82", "guest's_Bader_charge_e": 2.01, "cell's_moment_μB": 1.0, "guest's_Hirshfeld_moment_μB": 0.93, "highest_filled_level": {"over_the_film's_valence_edge_eV": 0.39, "share_on_the_guest": 0.86}, "lowest_empty_level": {"over_the_film's_valence_edge_eV": 2.08, "share_on_the_guest": 0.79}, "film's_strain_energy_eV": 6.03, "atoms_within_3.6_Å_of_the_guest_xyz": "O -0.67 0.65 -1.54; O 1.40 -0.89 -1.13; O -1.07 -0.39 1.73; O -0.78 -2.03 0.05; O 1.92 1.36 1.55; Si -1.80 -1.86 1.35; Hf 0.37 -0.09 -3.12; O -0.49 1.98 2.48; O -3.18 0.57 -0.44; Si -1.17 0.63 3.02; Hf 0.51 -3.08 -1.11; Si 2.91 -0.51 -1.73"}, "hops": [{"top_eV": 1.53, "neighbours_at_the_top_Å": "O 1.84, O 1.89, O 2.06", "next_site_eV": 0.09, "neighbours_there_Å": "O 1.93, O 1.95, O 2.11, O 2.22, O 2.56, O 2.78", "guest_moves_Å": 4.6, "film's_largest_move_Å": 0.9, "lesser_sites_passed": 2}, {"top_eV": 1.9, "neighbours_at_the_top_Å": "O 1.82, O 1.90, O 2.29, O 2.31, O 2.42, O 2.62", "next_site_eV": 1.18, "neighbours_there_Å": "O 1.89, O 2.05, O 2.12, O 2.17, O 2.37", "guest_moves_Å": 3.3, "film's_largest_move_Å": 0.7, "lesser_sites_passed": 2}, {"top_eV": 1.7, "neighbours_at_the_top_Å": "O 1.88, O 2.04, O 2.10, O 2.31, O 2.43, O 2.86", "next_site_eV": 0.6, "neighbours_there_Å": "O 1.90, O 1.96, O 2.01, O 2.04, O 2.18", "guest_moves_Å": 2.0, "film's_largest_move_Å": 0.9}, {"top_eV": 1.33, "top_is": "the highest point of a pull or a band, as no saddle converged", "neighbours_at_the_top_Å": "O 1.93, O 1.93, O 2.05, O 2.11, O 2.64", "next_site_eV": 0.64, "neighbours_there_Å": "O 1.99, O 2.02, O 2.09, O 2.16, O 2.18, O 2.48", "guest_moves_Å": 1.5, "film's_largest_move_Å": 0.9}, {"top_eV": 1.56, "neighbours_at_the_top_Å": "O 1.98, O 2.00, O 2.02, O 2.04, O 2.83", "next_site_eV": 1.34, "neighbours_there_Å": "O 2.00, O 2.05, O 2.07, O 2.10, O 2.15", "guest_moves_Å": 1.7, "film's_largest_move_Å": 1.2, "lesser_sites_passed": 1}, {"top_eV": 1.93, "neighbours_at_the_top_Å": "O 1.80, O 2.01, O 2.08, O 2.17, O 2.82", "next_site_eV": 1.66, "neighbours_there_Å": "O 1.85, O 2.08, O 2.10, O 2.15, O 2.25", "guest_moves_Å": 2.9, "film's_largest_move_Å": 1.1, "lesser_sites_passed": 5}], "film's_bonds_changed_at_the_end": {"broken": {"Hf–O": 3}, "made": {"Hf–O": 4}}, "lasting_change_in_the_film_eV": 0.0}}, "cell 3": {"search": "6 paths that a learned potential proposed, 267 pulls and 9 bands met 130 sites and 33 converged saddles, in 10,663 force calls, of which the last 4,169 gained little or nothing.", "barrier_eV": {"r²SCAN": 2.51, "r²SCAN+rVV10": 2.53, "PBEsol": 2.52, "HSE06": 2.64, "DD-PBE0": 2.81}, "r²SCAN": {"lowest_site": {"film's_bonds_changed": {"made": {"Hf–O": 1}}, "neighbours_Å": "O 1.96, O 2.00, O 2.06, O 2.08, O 2.21", "guest's_Bader_charge_e": 2.06, "cell's_moment_μB": 1.0, "guest's_Hirshfeld_moment_μB": 0.89, "highest_filled_level": {"over_the_film's_valence_edge_eV": 1.25, "share_on_the_guest": 0.81}, "lowest_empty_level": {"over_the_film's_valence_edge_eV": 2.49, "share_on_the_guest": 0.81}, "film's_strain_energy_eV": 4.99, "atoms_within_3.6_Å_of_the_guest_xyz": "O 0.72 -1.23 -1.35; O -1.66 -1.04 -0.40; O 0.93 1.72 0.63; O -0.39 1.30 -1.58; O 0.34 -1.56 1.53; O -2.90 0.90 0.83; Si -3.15 -0.48 0.04; Hf -0.89 -2.44 -1.86; O 2.92 0.19 1.35; Hf 0.02 3.18 -0.68; Si 2.57 1.74 0.99; Hf 0.16 0.41 -3.30; O 2.10 0.66 -2.56; Si 1.46 -2.77 1.67"}, "highest_top": {"distance_from_the_lowest_site_Å": 7.3, "film's_bonds_changed_since_then": {"broken": {"Hf–O": 6}, "made": {"Hf–O": 2}}, "neighbours_Å": "O 1.81, O 1.82, O 1.99, O 2.75", "guest's_Bader_charge_e": 1.96, "cell's_moment_μB": 1.0, "guest's_Hirshfeld_moment_μB": 0.89, "highest_filled_level": {"over_the_film's_valence_edge_eV": 0.68, "share_on_the_guest": 0.79}, "lowest_empty_level": {"over_the_film's_valence_edge_eV": 2.15, "share_on_the_guest": 0.79}, "film's_strain_energy_eV": 5.27, "atoms_within_3.6_Å_of_the_guest_xyz": "O 0.53 -0.72 1.58; O 1.59 0.89 -0.14; O -1.69 0.56 -0.90; O 0.22 -1.73 -2.13; Hf 2.60 -0.25 1.36; Si -1.56 0.89 -2.52; O -0.05 0.59 -3.15; Si -3.21 0.51 0.05; O -2.71 0.99 1.51; Si 0.90 -0.81 -3.26; O 2.49 -2.23 1.20; O -0.41 -3.55 0.17"}, "hops": [{"top_eV": 2.01, "neighbours_at_the_top_Å": "O 1.87, O 1.96, O 1.97, O 2.65, O 2.76, O 2.77", "next_site_eV": 0.56, "neighbours_there_Å": "O 1.89, O 2.00, O 2.12, O 2.19, O 2.20", "guest_moves_Å": 3.9, "film's_largest_move_Å": 1.1, "lesser_sites_passed": 2}, {"top_eV": 1.71, "neighbours_at_the_top_Å": "O 1.90, O 1.95, O 2.02, O 2.50", "next_site_eV": 1.09, "neighbours_there_Å": "O 1.96, O 2.06, O 2.11, O 2.19, O 2.21, O 2.23", "guest_moves_Å": 3.9, "film's_largest_move_Å": 1.4, "lesser_sites_passed": 5}, {"top_eV": 2.16, "neighbours_at_the_top_Å": "O 1.83, O 2.12, O 2.25, O 2.27, O 2.45, O 2.70", "next_site_eV": 1.49, "neighbours_there_Å": "O 1.86, O 2.10, O 2.11, O 2.12, O 2.17, O 2.57", "guest_moves_Å": 4.3, "film's_largest_move_Å": 1.5, "lesser_sites_passed": 3}, {"top_eV": 2.51, "neighbours_at_the_top_Å": "O 1.81, O 1.82, O 1.99, O 2.75", "next_site_eV": 1.31, "neighbours_there_Å": "O 1.85, O 2.03, O 2.06, O 2.20, O 2.32, O 2.81", "guest_moves_Å": 2.7, "film's_largest_move_Å": 0.7, "lesser_sites_passed": 2}, {"top_eV": 2.44, "neighbours_at_the_top_Å": "O 1.85, O 2.09, O 2.12, O 2.21, O 2.29, O 2.86", "next_site_eV": 1.73, "neighbours_there_Å": "O 1.87, O 2.07, O 2.10, O 2.18, O 2.29, O 2.35", "guest_moves_Å": 1.9, "film's_largest_move_Å": 0.8, "lesser_sites_passed": 1}, {"top_eV": 2.3, "top_is": "the highest point of a pull or a band, as no saddle converged", "neighbours_at_the_top_Å": "O 1.87, O 1.91, O 2.01, O 2.29, O 2.66", "next_site_eV": 1.36, "neighbours_there_Å": "O 1.94, O 2.02, O 2.09, O 2.13, O 2.16, O 2.25", "guest_moves_Å": 2.0, "film's_largest_move_Å": 0.7}], "film's_bonds_changed_at_the_end": {"broken": {"Hf–O": 4}, "made": {"Hf–O": 1}}, "lasting_change_in_the_film_eV": 0.0}}}, "run_times": ["further relaxations at one charge, in r²SCAN at the searches' cutoff, in our DFT code, 3 runs (109 atoms): 152 to 178 s each on one H100.", "a stretch of the search for hops, in r²SCAN at the searches' cutoff, in our DFT code, 6 runs (109 atoms): 949 to 3,956 s each on one H100.", "searches for saddles and their ends with a learned potential, and not DFT, 6 runs (109 atoms): 552 to 746 s each on one shared H100.", "saddles from proposed paths, in r²SCAN at the searches' cutoff, in our DFT code, 3 runs (109 atoms): 207 to 375 s each on one H100.", "bands that could complete a lower chain, in r²SCAN at the searches' cutoff, in our DFT code, 2 runs (109 atoms): 146 to 157 s each on one H100.", "single points in r²SCAN, with the search for lower states, in our DFT code, 10 runs (108 to 109 atoms): 185 to 969 s each on 8 vCPUs (AMD EPYC 9755).", "single points in r²SCAN, then r²SCAN+rVV10, then PBEsol, with the search for lower states, in our DFT code, 9 runs (109 atoms): 244 to 501 s each on 8 vCPUs (AMD EPYC 9755).", "single points in HSE06, then DD-PBE0, with the search for lower states, in our DFT code, 9 runs (109 atoms): 36 to 63 s each on one H100.", "relaxations of the film with the guest taken out, in r²SCAN at the searches' cutoff, in our DFT code, 3 runs (108 atoms): 327 to 553 s each on 4 vCPUs (AMD EPYC 9755)."]}